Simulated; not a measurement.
{"formula": "CsWSbO6", "space_group": "Ima2", "property": "elastic stiffness", "method": {"name": "r²SCAN, from the stresses under strains of about 1% with the atoms relaxed, at 0 K", "program": "dft", "known_error": "In our tests of r²SCAN on semiconductors and insulators without moments, the bulk modulus was typically 6% from the measured one (167 crystals), and the shear modulus 4%, mostly too high (57)."}, "notes": ["The constants are the independent ones, in Voigt's notation, with x along a and y in the plane of a and b.", "The first three moduli are a polycrystal's, as Hill's means of Reuss's and Voigt's bounds, and they give the sound speeds and the Debye temperature. The hydrostatic bulk modulus is a single crystal's, in the limit of zero pressure. The minimum conductivity is Cahill's estimate of what vibrations alone would carry in the same solid fully disordered, at high temperature, and isn't the crystal's.", "An elastically stable crystal can still have unstable vibrations.", "The values leave out spin–orbit coupling.", "The remaining notes are on the crystal's structure and ground state.", "In a wide-gap oxide of Ti, V, Nb, Ta, Mo or W, the gap in r²SCAN is typically 0 to 15% below the measured edge of absorption, by our tests."], "values": {"bulk_modulus_GPa": 121, "shear_modulus_GPa": 80.2, "young_modulus_GPa": 197, "poisson_ratio": 0.23, "elastically_stable": true, "elastic_constants_GPa": {"C11": 241, "C12": 67.1, "C13": 61.4, "C22": 236, "C23": 94.4, "C33": 174, "C44": 104, "C55": 78.7, "C66": 86.1}, "density_g_per_cm3": 6.45, "hydrostatic_bulk_modulus_GPa": 120, "bulk_modulus_bounds_GPa": [120, 122], "shear_modulus_bounds_GPa": [78.0, 82.4], "universal_anisotropy_index": 0.3, "bulk_over_shear_modulus": 1.51, "young_moduli_along_x_y_z_GPa": [213, 179, 131], "linear_compressibilities_along_x_y_z_per_TPa": [2.64, 2.0, 3.72], "longitudinal_sound_speed_km_per_s": 5.94, "transverse_sound_speed_km_per_s": 3.53, "mean_sound_speed_km_per_s": 3.91, "debye_temperature_K": 468, "minimum_lattice_thermal_conductivity_W_per_m_K": 1.2}, "structure": {"cell": {"a": 7.213, "b": 10.262, "c": 7.44}, "sites": [["Cs", "4b", 0.25, 0.1276, 0], ["W", "4b", 0.25, 0.7418, 0.2639], ["Sb", "4a", 0, 0, 0.4866], ["O", "4b", 0.25, 0.0733, 0.4859], ["O", "4b", 0.25, 0.6862, 0.4914], ["O", "8c", 0.0644, 0.6272, 0.1773], ["O", "8c", 0.0642, 0.6293, 0.7988]], "relaxed_in": "r²SCAN", "starting_structure": "a calculated one from the Materials Project"}, "ground_state": {"method": "r²SCAN", "program": "dft", "energy_above_hull_meV_per_atom": 0, "magnetic_order": "none"}, "run_times": {"this_property": ["r²SCAN relaxation in a fixed cell for the elastic constants, 7 runs (18 atoms, 72 k-points): from 5 s (2 steps) to 37 s (7 steps) on 16 vCPUs, summing to 3.2 min."]}}